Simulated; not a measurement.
{"formula": "Nb2Ni2Rh", "space_group": "P4/mbm", "property": "relaxed structure and formation energy", "method": {"name": "r²SCAN", "program": "dft", "known_error": "On alloys and other crystals with few anions or none in our tests, it missed measured formation enthalpies by 0.05 eV per atom and volumes by 1.5% on average. Its competing phases and elements may have used any of our builds. Put on one zero, their energies agreed within 0.13 meV per atom in nine of ten, but about one magnetic run in fifty ended in another state."}, "notes": ["A learned potential took the relaxation's first steps, and DFT finished it. No distortion of lower symmetry was looked for, except any that an order of spins or orbitals brings, so the crystal may be unstable against one.", "The hull is built from a list of measured and predicted phases of these elements, in the same method. Most of those were relaxed by a learned potential and then loosely by DFT, which in a few left the potential's cell as it was.", "In our tests the cohesive energies of 22 transition metals missed by 0.4 eV per atom on average, and a compound carries its elements' errors in proportion.", "The states at the Fermi level are averaged over about 0.1 eV.", "The formation energy is relative to bcc Nb, ferromagnetic fcc Ni and fcc Rh.", "Our list of phases has no other structure of this formula, so none was compared."], "values": {"formation_energy_eV_per_atom": -0.316, "energy_above_hull_meV_per_atom": 27, "cohesive_energy_eV_per_atom": 5.84, "band_gap_eV": 0.0, "states_at_fermi_level_per_eV_per_atom": 0.41, "unenhanced_sommerfeld_coefficient_mJ_per_K2_per_mol_of_atoms": 0.96, "density_g_per_cm3": 9.56, "volume_Å3_per_atom": 14.11, "magnetic_order": "none", "dimensions_of_bonding": 3, "is_polar": false, "nearest_neighbours_Å": {"Ni–Ni": 2.38, "Nb–Ni": 2.45, "Ni–Rh": 2.65}, "neighbours": {"Nb": "6 Ni (2 at 2.45 and 4 at 2.59 Å), 4 Rh at 2.93 Å and 2 Nb at 3.14 Å", "Ni": "1 Ni at 2.38 Å, 6 Nb (2 at 2.45 and 4 at 2.59 Å) and 2 Rh at 2.65 Å", "Rh": "4 Ni at 2.65 Å, 8 Nb at 2.93 Å and 2 Rh at 3.14 Å"}, "lowest_mixture_of_other_formulas": [{"formula": "NbNi3", "space_group": "Pmmn", "share_of_atoms": 0.533, "formation_energy_eV_per_atom": -0.281, "structure_is_from": "the Materials Project"}, {"formula": "NbRh", "space_group": "P4/mmm", "share_of_atoms": 0.267, "formation_energy_eV_per_atom": -0.452, "structure_is_from": "the Materials Project"}, {"formula": "Nb2Rh", "space_group": "P4_2/mnm", "share_of_atoms": 0.2, "formation_energy_eV_per_atom": -0.365, "structure_is_from": "Alexandria"}], "energy_above_that_mixture_meV_per_atom": 27}, "structure": {"cell": {"a": 6.704, "c": 3.139}, "sites": [["Nb", "4g", 0.1768, 0.6768, 0], ["Ni", "4h", 0.3747, 0.8747, 0.5], ["Rh", "2b", 0, 0, 0.5]], "relaxed_in": "r²SCAN", "before_relaxation": {"source": "a calculated one from the Alexandria database", "space_group": "P4/mbm", "cell": {"a": 6.756, "c": 3.185}, "sites": [["Nb", "4g", 0.1766, 0.6766, 0], ["Ni", "4h", 0.3746, 0.8746, 0.5], ["Rh", "2b", 0, 0, 0.5]]}}, "notes_on_the_results": {"notes": ["No lower state came from starting with parallel or opposed spins."]}, "run_times": {"relaxation_and_ground_state": ["The learned potential PET-OMat, first guess at the structure, which DFT may not use (10 atoms): 11 s on 4 vCPUs (AMD EPYC).", "r²SCAN single point, 9 runs: from 16 s (10 atoms, 216 k-points, light settings) to 59 s (20 atoms, 108 k-points, spin-polarised, light settings) on 4 vCPUs (Intel Xeon), summing to 5.1 min.", "r²SCAN single point, 2 runs (20 atoms, 108 k-points, spin-polarised, light settings): 22 to 37 s each on 16 vCPUs (Intel Xeon).", "r²SCAN relaxation (10 atoms, 252 k-points, 6 steps): 35 s on 4 vCPUs (Intel Xeon).", "r²SCAN single point with band energies (10 atoms, 350 k-points, bands at 168 k-points): 13 s on 16 vCPUs (Intel Xeon).", "Together these used 43 vCPU-minutes."]}}